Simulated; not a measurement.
{"formula": "BaCa2Ti2H14", "space_group": "I4/mmm", "property": "band gap under pressure", "method": {"name": "r²SCAN, from cells of slightly less and more volume with the shape and atoms relaxed, at 0 K", "program": "dft", "known_error": "In our tests of r²SCAN on nine mostly stiff crystals without moments, the gap's dE/d ln V was on average 1.0 eV from the measured one and its dE/dP 7 meV per GPa, though a soft crystal's error per GPa can be many times that."}, "notes": ["The remaining notes are on the crystal's structure and ground state.", "The gap in r²SCAN is typically 20 to 30% too narrow, by our tests."], "caution": "Some of these results are doubtful; see the notes after them.", "structure": {"cell": {"a": 5.191, "c": 13.646}, "sites": [["Ba", "2a", 0, 0, 0], ["Ca", "4d", 0, 0.5, 0.25], ["Ti", "4e", 0, 0, 0.4039], ["H", "4e", 0, 0, 0.2703], ["H", "8j", 0.2392, 0.5, 0], ["H", "16m", 0.2345, 0.2345, 0.3585]], "relaxed_in": "r²SCAN", "starting_structure": "a calculated one from the Open Quantum Materials Database"}, "values": {"gap_slope_with_pressure_meV_per_GPa": -4.8, "gap_slope_with_log_volume_eV": 0.28, "least_direct_gap_slope_with_log_volume_eV": -0.86, "hydrostatic_bulk_modulus_GPa": 58.3}, "ground_state": {"method": "r²SCAN", "program": "dft", "energy_above_hull_meV_per_atom": 0, "band_gap_eV": 1.73, "magnetic_order": "none"}, "notes_on_the_results": {"notes": ["With 2% less and more volume (steps of 0.02 in ln V), and the shape and atoms relaxed, the pressure changes by +1.21 and −1.12 GPa, which is a bulk modulus of 58.3 GPa. Each 1% of volume changes a by 0.38% and c by 0.23%.", "The r²SCAN gap changes by −7 meV when squeezed and by +5 meV when stretched, so dE/d ln V is 0.28 eV and dE/dP is −4.8 meV per GPa.", "The least direct gap changes by +16 meV when squeezed and by −18 meV when stretched, so its dE/d ln V is −0.86 eV and its dE/dP is 14.8 meV per GPa.", "A slope of under 1 eV in the volume is within the method's error, so even its sign is unsure."]}, "run_times": {"this_property": ["r²SCAN relaxation in a fixed cell, 5 runs (19 atoms, 200 k-points): from 6 s (1 step) to 23 s (2 steps) on 16 vCPUs (AMD EPYC), summing to 55 s.", "r²SCAN single point with band energies, 3 runs (19 atoms, 75 k-points, bands at 40 k-points): 11 to 19 s each on 4 vCPUs (AMD EPYC), summing to 42 s.", "Together these used 17 vCPU-minutes."]}}